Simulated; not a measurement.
{"material": "amorphous SiO₂/largely crystalline HfO₂ with an oxide layer of 50% Ag and 50% Y, at 10.9×10¹⁴ cations/cm²", "family": "thinner and thicker dipole layers between amorphous silica and largely crystalline hafnia", "design": {"dopant": "Ag", "codopant": "Y", "share": 50, "cations": 12}, "added_cations_1e14_per_cm2": {"Ag": 5.44, "Y": 5.44}, "method": "Learned potentials made this structure. NEP89 quenched the two films, and PET-MAD relaxed them, and then, with every mass set to 25 u, melted the middle of the stack at 5000 K, held it at 3200 K for 4.5 ps, cooled it to 1400 K in 9 ps and then to 100 K, and relaxed it. r²SCAN at 500 eV (PAW, Γ point, dipole correction) then relaxed it for up to 12 steps, towards 0.12 eV/Å. Atoms tagged 0 stayed where the potentials put them, and those tagged 2 moved as one body. The undoped stacks' and crystalline oxides' values were calculated beforehand in the DFT code, with the same PAW files. A threshold shift is the vacuum step of a blank, which is the same stack with a layer of HfO₂, less this stack's. The blank's layer has as many cations as this one. What HSE06 adds to the blank is taken from a blank with eight. No cell was tested for whether bonds still join the silica to the hafnia.", "check_against_measurements": "At this dose the method failed its check. With La, Al and Y, mean shifts from the blank were 0.37 V off, where predicting no shift gives 0.29, though the three came out in the measured order. From the stack with no layer, which wasn't the check's zero, they were 0.20 V off. The measured values were interpolated or scaled from other doses, and the other elements and quantities are unchecked at this one. No measured shift was compared for Ag. Measured with Y alone, in other stacks: −0.14 V for 0.1 nm of its oxide, and −0.22 V for 0.7 nm (Zheng et al., IEEE Transactions on Electron Devices, 2022).", "limits": "There is no silicon channel, gate metal or fixed charge, and the layer was put at the interface by hand. The potentials have no explicit long-range electrostatics. PET-MAD's energies favour large dipoles more than r²SCAN's do, so it probably exaggerates differences between layers. The slab's free faces can set its gap. The melt's height is fixed by an assumed volume for each oxide, which the added thickness mostly repeats.", "note": "This is one small glass. Its step scatters from glass to glass by 0.6 to 1.2 V, depending on the layer, so only the mean of many is a prediction. A state's shares are as the DFT code divides it among the atoms, and another division would give other shares.", "zero_of_the_shifts": "The blank only adds HfO₂ to HfO₂, which should shift nothing, yet its vacuum step lies 0.41 ± 0.05 V from that of the stack with no layer, for an unknown cause. So the zero of these shifts is unsure by about that much, and those from the blank were mostly more negative than the measured ones.", "threshold_shift_of_all_cells_V": {"mean": -1.019, "standard_error": 0.088, "cells": 117, "mean_from_the_stack_with_no_layer": -0.579}, "r2SCAN": {"vacuum_step_hafnia_less_silica_eV": -0.991, "slab_gap_eV": 1.934, "highest_filled_state_shares": {"O": 0.46, "Si": 0.01, "Hf": 0.01, "Ag": 0.5, "Y": 0.02}, "lowest_empty_state_shares": {"O": 0.34, "Si": 0.01, "Hf": 0.01, "Ag": 0.6, "Y": 0.03}, "threshold_shift_V": -0.879, "largest_force_left_eV_per_angstrom": 0.049, "dopants": {"Ag": {"effective_coordination_number": 3.11, "oxygen_bond_angstrom": 2.313, "share_of_its_oxygens_on_Si": 0.37, "share_of_its_oxygens_on_Hf": 0.47}, "Y": {"effective_coordination_number": 4.88, "oxygen_bond_angstrom": 2.249, "share_of_its_oxygens_on_Si": 0.35, "share_of_its_oxygens_on_Hf": 0.57}}, "Si_O_Si_bridges": 44, "oxygens_on_one_Si": 8, "O_O_bonds": 0}, "structure_from_the_learned_potentials": {"cell_angstrom": [10.5, 10.5, 30.0], "elements": "O Si Si O Si Si O O O O O O O O Si Si O Si O O Si O Si O O O O O O O O O Si Si Si Si O Si O O O O O O O O O Si Si Si O O Si O Si Si Si O O Si O Si O O O O O O O O Si O O O O Hf O Hf Hf O O Hf O O Hf O O O O O O O O O Hf O O O O Hf Hf O Hf Hf Hf O O Hf O Hf O O Hf Hf Hf O Hf O Hf Hf O Hf O O O O O O O O O O O O Hf O O Hf O O Hf Hf O O O Ag O Y O Ag Y Ag Y O Y Ag O Y Ag O O O O O O Ag O Y", "tags": "001111010100100111101010100001111000001110011111100001000101111000001001212112212111211222221112121212211222212222211212111111122121111222211212111111111111111111111111", "positions_angstrom": [[3.792, 8.636, 7.65], [7.759, 6.128, 5.917], [8.563, 0.951, 8.446], [8.989, 8.072, 16.803], [10.133, 8.933, 8.682], [9.983, 0.519, 10.974], [2.529, 9.743, 5.721], [3.951, 5.166, 9.826], [0.84, 8.974, 7.524], [9.66, 7.388, 8.962], [9.82, 1.981, 8.052], [0.315, 0.647, 6.032], [10.467, 9.687, 10.116], [5.934, 2.507, 5.626], [5.158, 8.145, 8.391], [3.527, 9.811, 13.683], [7.906, 2.869, 11.684], [3.211, 0.904, 9.089], [2.108, 4.943, 11.726], [5.305, 6.587, 8.009], [7.469, 1.226, 11.754], [7.894, 6.068, 7.528], [5.54, 5.237, 12.761], [7.062, 10.428, 5.58], [6.21, 3.376, 9.767], [6.581, 5.103, 5.468], [7.075, 1.338, 7.778], [5.059, 8.904, 5.343], [7.426, 7.683, 5.508], [5.043, 8.454, 9.957], [0.644, 1.516, 11.4], [2.588, 8.716, 14.446], [7.399, 4.101, 10.66], [0.003, 4.905, 6.056], [1.467, 10.311, 6.805], [2.9, 5.617, 5.85], [6.392, 8.9, 7.648], [5.436, 4.038, 5.934], [4.388, 6.276, 12.181], [2.707, 7.427, 10.618], [1.954, 3.436, 14.479], [0.161, 3.307, 5.902], [8.515, 2.015, 5.73], [6.757, 5.208, 11.629], [8.838, 0.328, 12.161], [6.226, 1.002, 10.651], [3.685, 2.033, 10.338], [6.454, 10.358, 14.373], [5.321, 2.005, 9.741], [7.073, 1.446, 6.16], [10.377, 5.223, 7.654], [4.625, 1.343, 8.358], [3.629, 8.592, 6.014], [8.56, 4.873, 9.731], [6.535, 8.962, 6.009], [9.963, 1.967, 6.432], [4.356, 5.309, 8.273], [8.69, 1.134, 10.029], [9.2, 5.596, 5.334], [3.224, 5.931, 11.094], [2.969, 10.034, 9.897], [3.621, 8.786, 10.709], [8.95, 9.912, 8.06], [1.372, 5.433, 5.382], [4.016, 4.548, 5.263], [2.956, 5.472, 7.475], [5.168, 4.098, 7.549], [2.117, 0.875, 7.879], [7.559, 9.209, 14.67], [3.246, 7.139, 5.442], [9.157, 5.873, 8.507], [4.975, 9.71, 14.478], [4.278, 7.473, 24.737], [9.956, 1.645, 19.97], [0.78, 10.287, 24.692], [5.953, 10.164, 20.378], [6.867, 3.954, 16.573], [0.78, 3.667, 23.202], [4.28, 8.919, 23.215], [6.214, 8.765, 18.866], [6.032, 5.082, 22.721], [0.808, 2.979, 19.161], [7.505, 5.883, 19.33], [0.79, 3.17, 17.201], [4.279, 3.666, 23.205], [8.077, 1.652, 17.77], [9.441, 9.494, 18.813], [6.032, 10.332, 22.731], [0.779, 5.033, 24.678], [7.777, 10.286, 24.692], [7.782, 5.034, 24.678], [2.53, 5.081, 22.722], [7.942, 3.888, 21.142], [9.741, 7.028, 19.667], [2.71, 10.352, 20.627], [7.777, 2.229, 24.733], [4.23, 2.762, 17.248], [7.777, 7.474, 24.736], [2.09, 6.958, 19.865], [6.029, 6.329, 24.308], [7.941, 7.722, 18.565], [4.278, 2.227, 24.736], [0.78, 8.92, 23.218], [0.765, 8.229, 19.0], [8.003, 2.601, 19.581], [2.53, 2.552, 22.92], [9.53, 7.806, 22.926], [7.779, 8.92, 23.216], [9.528, 10.333, 22.736], [4.196, 2.467, 19.471], [6.029, 7.806, 22.925], [2.529, 10.333, 22.733], [9.529, 6.327, 24.308], [9.528, 1.085, 24.317], [2.529, 6.328, 24.308], [0.746, 9.418, 20.95], [9.313, 5.264, 20.543], [0.779, 2.229, 24.732], [9.32, 10.35, 20.644], [6.029, 1.081, 24.314], [4.389, 1.016, 20.873], [2.846, 5.237, 20.54], [2.495, 9.407, 18.893], [4.283, 9.006, 21.024], [9.458, 4.013, 19.006], [6.157, 5.987, 14.059], [7.551, 0.982, 20.64], [9.528, 2.554, 22.922], [4.283, 10.285, 24.689], [4.794, 3.811, 12.902], [4.28, 5.032, 24.678], [4.16, 5.817, 16.884], [2.618, 4.055, 18.934], [0.787, 4.325, 20.861], [5.933, 5.213, 17.87], [9.53, 5.081, 22.72], [6.028, 2.553, 22.921], [7.778, 3.668, 23.203], [2.53, 7.807, 22.925], [6.137, 3.376, 19.01], [6.154, 2.103, 17.097], [2.529, 1.084, 24.315], [7.765, 9.002, 21.051], [0.779, 7.473, 24.736], [3.89, 9.233, 12.202], [9.213, 3.531, 16.396], [6.618, 0.845, 13.105], [2.912, 2.777, 12.582], [2.253, 1.584, 19.624], [6.086, 6.579, 20.988], [0.657, 8.263, 15.413], [4.155, 7.036, 14.898], [8.669, 10.296, 16.581], [5.498, 0.908, 18.682], [2.682, 4.062, 16.477], [0.676, 5.771, 13.082], [4.137, 3.737, 21.078], [3.76, 7.634, 18.325], [0.896, 1.628, 14.99], [6.683, 0.812, 15.685], [9.902, 6.738, 14.412], [6.786, 6.816, 17.06], [10.485, 10.326, 15.601], [4.538, 5.948, 19.46], [3.017, 0.819, 13.585], [10.222, 3.049, 12.854], [1.539, 7.575, 17.285], [7.82, 7.053, 15.056]]}, "structure_after_r2SCAN": {"cell_angstrom": [10.5, 10.5, 30.0], "elements": "O Si Si O Si Si O O O O O O O O Si Si O Si O O Si O Si O O O O O O O O O Si Si Si Si O Si O O O O O O O O O Si Si Si O O Si O Si Si Si O O Si O Si O O O O O O O O Si O O O O Hf O Hf Hf O O Hf O O Hf O O O O O O O O O Hf O O O O Hf Hf O Hf Hf Hf O O Hf O Hf O O Hf Hf Hf O Hf O Hf Hf O Hf O O O O O O O O O O O O Hf O O Hf O O Hf Hf O O O Ag O Y O Ag Y Ag Y O Y Ag O Y Ag O O O O O O Ag O Y", "tags": "001111010100100111101010100001111000001110011111100001000101111000001001212112212111211222221112121212211222212222211212111111122121111222211212111111111111111111111111", "positions_angstrom": [[3.792, 8.636, 7.65], [7.759, 6.128, 5.917], [8.561, 0.949, 8.439], [9.008, 8.196, 16.601], [10.134, 8.934, 8.683], [9.98, 0.53, 10.968], [2.529, 9.743, 5.721], [3.953, 5.156, 9.817], [0.84, 8.974, 7.524], [9.656, 7.392, 8.955], [9.82, 1.981, 8.052], [0.315, 0.647, 6.032], [10.457, 9.688, 10.118], [5.934, 2.507, 5.626], [5.158, 8.145, 8.391], [3.5, 9.864, 13.598], [7.892, 2.877, 11.644], [3.214, 0.907, 9.081], [2.076, 4.95, 11.645], [5.305, 6.587, 8.009], [7.462, 1.229, 11.681], [7.894, 6.068, 7.528], [5.518, 5.246, 12.699], [7.062, 10.428, 5.58], [6.2, 3.378, 9.741], [6.581, 5.103, 5.468], [7.075, 1.338, 7.778], [5.059, 8.904, 5.343], [7.426, 7.683, 5.508], [5.05, 8.45, 9.951], [0.616, 1.548, 11.385], [2.513, 8.791, 14.307], [7.387, 4.107, 10.627], [0.003, 4.905, 6.056], [1.467, 10.311, 6.805], [2.9, 5.617, 5.85], [6.392, 8.9, 7.648], [5.436, 4.038, 5.934], [4.356, 6.287, 12.136], [2.691, 7.437, 10.57], [1.925, 3.524, 14.33], [0.161, 3.307, 5.902], [8.515, 2.015, 5.73], [6.726, 5.227, 11.558], [8.818, 0.331, 12.135], [6.232, 0.986, 10.573], [3.676, 2.04, 10.314], [6.402, 10.405, 14.27], [5.314, 2.012, 9.724], [7.073, 1.446, 6.16], [10.377, 5.223, 7.654], [4.625, 1.343, 8.358], [3.629, 8.592, 6.014], [8.564, 4.866, 9.714], [6.535, 8.962, 6.009], [9.963, 1.967, 6.432], [4.356, 5.309, 8.273], [8.679, 1.135, 10.021], [9.2, 5.596, 5.334], [3.195, 5.94, 11.05], [2.966, 10.032, 9.869], [3.618, 8.784, 10.676], [8.953, 9.912, 8.057], [1.372, 5.433, 5.382], [4.016, 4.548, 5.263], [2.956, 5.472, 7.475], [5.168, 4.098, 7.549], [2.117, 0.875, 7.879], [7.535, 9.284, 14.515], [3.246, 7.139, 5.442], [9.157, 5.873, 8.507], [4.927, 9.759, 14.424], [4.248, 7.68, 24.47], [9.927, 1.824, 19.718], [0.751, 10.495, 24.425], [5.928, 10.369, 20.124], [6.831, 4.145, 16.327], [0.75, 3.875, 22.935], [4.251, 9.126, 22.948], [6.201, 8.982, 18.616], [6.002, 5.29, 22.453], [0.775, 3.155, 18.918], [7.486, 6.061, 19.095], [0.751, 3.346, 16.966], [4.249, 3.874, 22.937], [8.068, 1.868, 17.503], [9.408, 9.685, 18.558], [6.002, 10.54, 22.463], [0.749, 5.24, 24.41], [7.748, 10.494, 24.424], [7.752, 5.241, 24.41], [2.5, 5.289, 22.454], [7.914, 4.079, 20.877], [9.714, 7.216, 19.435], [2.673, 10.533, 20.355], [7.747, 2.436, 24.466], [4.194, 2.916, 17.009], [7.747, 7.681, 24.468], [2.064, 7.151, 19.631], [5.999, 6.536, 24.04], [7.914, 7.912, 18.364], [4.248, 2.434, 24.468], [0.75, 9.128, 22.95], [0.736, 8.398, 18.752], [7.976, 2.787, 19.327], [2.5, 2.76, 22.652], [9.5, 8.014, 22.658], [7.75, 9.128, 22.949], [9.498, 10.54, 22.468], [4.163, 2.649, 19.225], [5.999, 8.013, 22.657], [2.499, 10.541, 22.465], [9.499, 6.535, 24.04], [9.498, 1.293, 24.049], [2.499, 6.536, 24.04], [0.716, 9.602, 20.691], [9.289, 5.446, 20.286], [0.75, 2.437, 24.464], [9.294, 10.541, 20.387], [5.999, 1.289, 24.047], [4.35, 1.206, 20.615], [2.812, 5.424, 20.281], [2.459, 9.586, 18.62], [4.252, 9.202, 20.753], [9.429, 4.197, 18.747], [6.137, 6.014, 13.972], [7.536, 1.173, 20.39], [9.499, 2.761, 22.654], [4.254, 10.492, 24.422], [4.786, 3.817, 12.831], [4.251, 5.24, 24.41], [4.135, 5.962, 16.671], [2.581, 4.24, 18.678], [0.756, 4.503, 20.611], [5.915, 5.398, 17.646], [9.5, 5.289, 22.452], [5.998, 2.761, 22.654], [7.748, 3.876, 22.935], [2.5, 8.015, 22.658], [6.113, 3.564, 18.752], [6.124, 2.291, 16.847], [2.5, 1.291, 24.048], [7.742, 9.189, 20.782], [0.75, 7.681, 24.469], [3.916, 9.24, 12.154], [9.184, 3.697, 16.1], [6.558, 0.879, 12.997], [2.869, 2.816, 12.49], [2.226, 1.757, 19.354], [6.046, 6.758, 20.722], [0.574, 8.328, 15.228], [4.048, 7.083, 14.68], [8.66, 10.445, 16.399], [5.505, 1.117, 18.451], [2.658, 4.244, 16.284], [0.631, 5.726, 13.018], [4.112, 3.934, 20.813], [3.72, 7.817, 18.071], [0.907, 1.702, 14.904], [6.647, 0.889, 15.542], [9.849, 6.76, 14.266], [6.736, 7.029, 16.867], [10.473, 10.408, 15.417], [4.501, 6.134, 19.212], [3.011, 0.87, 13.467], [10.077, 3.049, 12.911], [1.518, 7.684, 17.067], [7.788, 7.131, 14.898]]}, "run_times": ["melt and quench of 2 cells with the learned potential PET-MAD, 64 runs (168 atoms): 2,908 to 5,626 s each on 4 vCPUs (AMD EPYC, Intel Xeon).", "r²SCAN relaxation, 120 runs (168 atoms): 112 to 866 s each on 16 vCPUs (AMD EPYC, Intel Xeon).", "HSE06 single point, 4 runs (168 atoms): 666 to 1,757 s each on 16 vCPUs (AMD EPYC, Intel Xeon)."]}